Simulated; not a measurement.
{"title": "CH₃F breaking its C–F bond, on bare Co(0001)", "sort": "an etchant's dissociation", "process": "chemical etching, by neutral molecules or atoms in a vacuum, with no ions, light or solvent", "equation": "the surface + CH₃F(g) → CH₃ (on 3 Co) + F (on 3 Co)", "notation": "A star marks an atom that is bound to the rest of the solid, a dot a dangling bond, and (g) one molecule or atom in the gas.", "surface": "bare Co(0001).", "molecules": ["CH₃F, fluoromethane"], "series": [{"series": "A molecule breaks one of its bonds on a bare surface (the surface: bare Co(0001))", "what_changes": "the etchant", "here": "CH₃F"}, {"series": "A molecule breaks one of its bonds on a bare surface (the etchant: CH₃F)", "what_changes": "the surface and its site", "here": "bare Co(0001)"}], "method": {"slab": "The slab was cut from the bulk crystal, with 4 atomic layers. The lowest 2 are held at the bulk's places. For this record DFT relaxed all but the 32 held atoms of the slab's 64 (Co₆₄), in a periodic cell of 9.85 by 9.85 Å at 120° (0.84 nm²) that is 22.5 Å high.", "dft": "Plane-wave PAW DFT, with a cutoff of 570 eV (around which the plane waves fade out), a 3×3 mesh of k-points shifted from Γ by 0.5 and 0.5 of a step, Gaussian smearing of 0.2 eV and a dipole correction. Each gas is one molecule in a box, at the same cutoff. Structures were converged on r²SCAN+rVV10's own forces, to 0.03 eV/Å unless a doubt says otherwise, by our optimiser, in which a learned potential only chooses the next point. Each energy is then a single point with a search for lower electronic states, magnetic ones included. That search keeps the metal's magnetic order.", "search": "Paths were searched with the potential PET-MAD (PET-MAD-S 1.6, learned from r²SCAN without spin), with D3(BJ) added. From 2 choices of reacting atoms it relaxed 107 poses with the bonds half made, tried to climb from 17 of them to saddles, and drove the bonds from 26 other starts, and found 3 paths, repeats included. The choices were of these sorts: with only F drawn to Co; with F drawn to Co and C to Co. 2 of the lowest paths were then tried in DFT. The record gives one that runs downhill from the gas if there is one, and otherwise the lowest, preferring those without side reactions. Each saddle has a negative curvature in DFT, and was followed down on both sides. A lower path, or another reaction altogether, may exist. Any barrier between the gas and the path's start wasn't searched for in DFT. Beside those counts, a second search from 40 new starts, with another learned potential, offered DFT no further path. The lowest product was sought from poses of the whole gas, and then by 372 relaxations in another learned potential, with the fragments set down at random sites or as in like cases' products. DFT relaxed 4 of the forms that those searches gave. The times that are listed leave out those searches' runs on the potentials.", "zero_point_terms": "They are harmonic, from the vibrations of 6 atoms at and around the reacting bonds, with all the others held.", "warnings": "The optimiser's points go through the program's interface for dynamics, which can warn of a trajectory's energy whenever the search jumps to an unrelated structure. A real change of electronic state at a given structure shows against its single point, and is then listed as a doubt."}, "known_errors": ["This sort of step hasn't been checked against measurements. Where 17 saddles from the same search were set against experiments, mostly for small molecules on silicon and metals, r²SCAN+rVV10's energy from the gas was off by 0.38 eV on average (70% of their mean size), and too low in 16. In a related check of 14 measured bonds of H, O, Cl and I atoms to metals, r²SCAN+rVV10 overbound by a mean 12% (28% in the four with a halogen), where RPBE erred by 5%.", "In a random 44 steps with a whole barrier, a harder search from another seed moved that by a mean 0.04 eV (3%), and lowered no highest saddle by over 0.05 eV, but in two it found only a barrier 0.3 or 0.5 eV (5 or 48%) higher. Of eight with a partial or stray path, it lowered one by 1.05 eV (75% of those barriers' mean). Of 11 with no barrier, it gave a saddle in one. ", "Energies are electronic ones, extrapolated to no smearing, with no zero-point, thermal or entropy terms and no spin–orbit coupling. They hold for this slab and coverage, and the slab's size wasn't varied for this case."], "reacting_bonds": {"mechanism_searched": "One C–F bond parts. The halves were drawn towards open atoms of the surface, but are free to end anywhere, or to part further.", "site_and_mechanism": "with only F drawn to Co", "bonds_to_break": ["F69–C65"], "pairs_that_the_search_drew_together": ["Co49–F69"]}, "outcome": "One saddle was found on the path.", "values": [{"quantity": "barrier", "definition": "The energy of the saddle less that of the path's start.", "eV": {"r²SCAN+rVV10": 1.0, "rev-vdW-DF2": 1.03, "RPBE": 1.12}, "agreement": "The slab's 2 methods with dispersion span 0.03 eV, or 3% of r²SCAN+rVV10's value.", "zero_point_term_to_add_eV": {"r²SCAN+rVV10": -0.12}}, {"quantity": "saddle's energy from the gas", "definition": "The energy of the saddle less that of the reactants apart. It's negative where the saddle lies below the gas's level.", "eV": {"r²SCAN+rVV10": 0.67, "rev-vdW-DF2": 0.83, "RPBE": 1.33}, "zero_point_term_to_add_eV": {"r²SCAN+rVV10": -0.09}}, {"quantity": "reverse barrier", "definition": "The energy of the saddle less that of the path's end.", "eV": {"r²SCAN+rVV10": 2.63, "rev-vdW-DF2": 2.22, "RPBE": 1.89}, "agreement": "The slab's 2 methods with dispersion span 0.41 eV, or 16% of r²SCAN+rVV10's value.", "zero_point_term_to_add_eV": {"r²SCAN+rVV10": 0.0}}, {"quantity": "largest rise", "definition": "Each method's own largest rise from one state to a later one, between the reactants and the products, among the states that it calculated. In r²SCAN+rVV10 it's from the path's start to the saddle.", "eV": {"r²SCAN+rVV10": 1.0, "rev-vdW-DF2": 1.03, "RPBE": 1.33}, "agreement": "The slab's 2 methods with dispersion span 0.03 eV, or 3% of r²SCAN+rVV10's value.", "zero_point_term_to_add_eV": {"r²SCAN+rVV10": -0.12}}, {"quantity": "adsorption energy", "definition": "The energy of the path's start less that of the reactants apart. It's negative where the gas binds, before it reacts. Only places near the reacting sites were searched.", "eV": {"r²SCAN+rVV10": -0.32, "rev-vdW-DF2": -0.2, "RPBE": 0.21}, "zero_point_term_to_add_eV": {"r²SCAN+rVV10": 0.03}}, {"quantity": "reaction energy", "definition": "The energy of the path's end less that of the reactants apart. It's negative where the step releases energy. The product is the minimum in which this path ends, and may not be the lowest.", "eV": {"r²SCAN+rVV10": -1.95, "rev-vdW-DF2": -1.39, "RPBE": -0.56}, "zero_point_term_to_add_eV": {"r²SCAN+rVV10": -0.09}}], "rate_constants": {"about": "log₁₀ of rates in s⁻¹ over one saddle at one site, by harmonic transition-state theory. Each takes its method's energies, and r²SCAN+rVV10's quantum vibrations of the atoms that the zero-point terms cover, with those under 50 cm⁻¹ raised to that. The spread is that of the methods with dispersion. It isn't the whole error, since tunnelling, other paths, anharmonic motion and the other atoms' entropy are left out. None is given where a barrier is too low for the theory, or from a molecule that the method binds by under 3kT. They haven't been checked against measurements, and aren't rates of growth or etching.", "tables": [{"of": "From the gas over the saddle. It's for a free site and an ideal gas at 1 Torr, and holds while adsorbed molecules mostly desorb again. None is given where they would mostly fill the site.", "rates": [{"celsius": 25, "log10_per_second": {"r²SCAN+rVV10": -7.1, "rev-vdW-DF2": -9.7, "RPBE": -18.2}, "spread_in_decades": 2.6}, {"celsius": 250, "log10_per_second": {"r²SCAN+rVV10": -2.4, "rev-vdW-DF2": -3.8, "RPBE": -8.7}, "spread_in_decades": 1.4}, {"celsius": 600, "log10_per_second": {"r²SCAN+rVV10": 0.5, "rev-vdW-DF2": -0.4, "RPBE": -3.3}, "spread_in_decades": 0.9}]}, {"of": "From the path's start over the saddle. The molecule can desorb instead, so this doesn't rank gases by how readily they react.", "rates": [{"celsius": 25, "log10_per_second": {"r²SCAN+rVV10": -2.1, "rev-vdW-DF2": -2.7, "RPBE": null}, "spread_in_decades": 0.6}, {"celsius": 250, "log10_per_second": {"r²SCAN+rVV10": 4.5, "rev-vdW-DF2": 4.2, "RPBE": null}, "spread_in_decades": 0.3}, {"celsius": 600, "log10_per_second": {"r²SCAN+rVV10": 8.1, "rev-vdW-DF2": null, "RPBE": null}}]}, {"of": "Backwards from the path's end over the saddle.", "rates": [{"celsius": 25, "log10_per_second": {"r²SCAN+rVV10": -29.9, "rev-vdW-DF2": -23.1, "RPBE": -17.5}, "spread_in_decades": 6.8}, {"celsius": 250, "log10_per_second": {"r²SCAN+rVV10": -10.5, "rev-vdW-DF2": -6.5, "RPBE": -3.4}, "spread_in_decades": 4.0}, {"celsius": 600, "log10_per_second": {"r²SCAN+rVV10": -0.1, "rev-vdW-DF2": 2.3, "RPBE": 4.2}, "spread_in_decades": 2.4}]}]}, "notes": ["A separate search over sites and conformers found no product of this equation alone that lies more than 0.05 eV below this path's."], "states": {"about": "All of these are r²SCAN+rVV10's, unless a key names another method. An atom's number is its place in the cell, and a bonded neighbour is any atom within about 1.3 times the sum of the covalent radii, which at a saddle can be a mere contact. Energies count from the surface before the step, with any arriving gas far away. An imaginary wavenumber is from DFT's curvature along a direction that the optimiser's model gave, so its size is a lower limit. Stiff vibrations are the harmonic ones above 1300 cm⁻¹, of the atoms around the reacting bonds alone. Atoms' moments are Hirshfeld's. Where a molecule has no bound empty level, its LUMO is a state of its box. A d band's centre is taken from 10 eV below the Fermi level to 5 eV above. The dipole is the whole cell's, and is positive where its positive end is on top.", "in_order": [{"state": "the surface before the step", "is": "a minimum", "bonded_neighbours_Å": {"Co49": "9 Co at 2.39 to 2.46"}, "bader_charges_e": {"Co49": -0.02}, "moments_muB": {"cell": 114.56, "Co49": 1.8}, "work_function_eV": 5.11, "d_band_centres_from_the_fermi_level_eV": {"Co49": -1.72}, "cell's_moment_by_method_muB": {"r²SCAN+rVV10": 114.6, "rev-vdW-DF2": 106.6, "RPBE": 107.5}, "dipole_e_Å": 0.02}, {"state": "the arriving gas", "is": "a molecule of CH₃F", "lengths_Å": {"F69–C65": 1.39}, "stiff_vibrations_per_cm": [1481, 1491, 1491, 3025, 3110, 3112], "bonded_neighbours_Å": {"C65": "H67 1.09, H68 1.09, H66 1.09, F69 1.39", "F69": "C65 1.39"}, "bader_charges_e": {"C65": 0.62, "F69": -0.67}, "homo_lumo_gap_eV": {"r²SCAN+rVV10": 8.36}}, {"state": "the path's start", "is": "a minimum", "energy_eV": -0.32, "lengths_Å": {"F69–C65": 1.41, "Co49–F69": 2.35}, "stiff_vibrations_per_cm": [1460, 1474, 1477, 3027, 3116, 3140], "bonded_neighbours_Å": {"Co49": "9 Co at 2.44 to 2.48", "C65": "H67 1.09, H66 1.09, H68 1.09, F69 1.41", "F69": "C65 1.41"}, "bader_charges_e": {"Co49": 0.12, "C65": 0.54, "F69": -0.69, "sum over the atoms from the gas": -0.04}, "moments_muB": {"cell": 114.58, "Co49": 1.83, "C65": -0.01, "F69": 0.0}, "work_function_eV": 4.35, "dipole_e_Å": 0.38}, {"state": "the saddle", "is": "a saddle", "energy_eV": 0.67, "lengths_Å": {"F69–C65": 1.87, "Co49–F69": 2.16}, "imaginary_wavenumber_per_cm": 585, "stiff_vibrations_per_cm": [1416, 1418, 3114, 3287, 3292], "bonded_neighbours_Å": {"Co49": "F69 2.16, 9 Co at 2.41 to 2.52", "C65": "H67 1.08, H68 1.08, H66 1.08", "F69": "Co49 2.16, Co61 2.16, Co50 2.23"}, "bader_charges_e": {"Co49": 0.13, "C65": 0.11, "F69": -0.67, "sum over the atoms from the gas": -0.35}, "moments_muB": {"cell": 114.42, "Co49": 1.84, "C65": -0.33, "F69": 0.04}, "work_function_eV": 4.27, "dipole_e_Å": 0.41, "other_bonds_since_the_reactants": "Co50–F69 and Co61–F69 formed"}, {"state": "the path's end", "is": "a minimum", "energy_eV": -1.95, "lengths_Å": {"F69–C65": 3.72, "Co49–F69": 2.03}, "stiff_vibrations_per_cm": [1355, 1361, 2847, 2902, 2911], "bonded_neighbours_Å": {"Co49": "F69 2.03, 9 Co at 2.40 to 2.56", "C65": "H66 1.11, H68 1.11, H67 1.11, Co52 2.14, Co64 2.14, Co63 2.16", "F69": "Co49 2.03, Co61 2.04, Co50 2.05"}, "bader_charges_e": {"Co49": 0.21, "C65": -0.48, "F69": -0.72, "sum over the atoms from the gas": -1.1}, "moments_muB": {"cell": 115.12, "Co49": 1.91, "C65": 0.01, "F69": 0.1}, "work_function_eV": 4.77, "dipole_e_Å": 0.18, "other_bonds_since_the_reactants": "Co50–F69, Co52–C65, Co61–F69, Co63–C65 and Co64–C65 formed"}]}, "structures": {"about": "Positions in Å of the reacting groups and the atoms that hold them, with the vacuum along +z. The minima and saddles are r²SCAN+rVV10's. The slab is periodic in its plane, so two bonded atoms may be printed a cell apart.", "the path's start": "Co49 1.23 0.71 12.07; Co50 -0.01 2.86 11.98; Co52 2.47 -1.43 11.97; Co61 -1.25 0.71 11.98; Co63 1.23 -3.55 11.99; Co64 -0.01 -1.43 11.97; C65 1.46 -0.36 15.20; H66 0.67 -1.09 14.99; H67 1.46 -0.05 16.24; H68 2.43 -0.76 14.90; F69 1.20 0.79 14.42", "the saddle": "Co49 1.26 0.70 12.03; Co50 0.00 2.88 12.03; Co52 2.46 -1.42 11.98; Co61 -1.26 0.70 12.03; Co63 1.23 -3.55 11.99; Co64 0.00 -1.45 11.97; C65 0.04 0.95 15.48; H66 -0.73 0.20 15.48; H67 -0.20 1.94 15.85; H68 1.07 0.63 15.53; F69 0.00 1.36 13.66", "the path's end": "Co49 1.28 0.72 12.04; Co50 -0.01 2.89 12.06; Co52 2.45 -1.43 12.05; Co61 -1.28 0.69 12.05; Co63 1.24 -3.54 12.05; Co64 0.00 -1.46 12.03; C65 1.22 -2.11 13.67; H66 1.22 -3.12 14.11; H67 0.34 -1.59 14.08; H68 2.10 -1.59 14.10; F69 0.01 1.40 13.46"}, "run_times": ["search for the step's paths with the learned potential PET-MAD and D3(BJ) (69 atoms): 3,376 s on 16 vCPUs (AMD EPYC).", "starts for a second search with the learned potential PET-OMat and D3(BJ) (69 atoms): 89 s on 8 vCPUs (Intel Xeon).", "searches for saddles and their ends with a learned potential, and not DFT (69 atoms): 138 s on one shared H100.", "r²SCAN+rVV10 relaxation, with the learned potential PET-OMat choosing the steps (64 atoms): 376 s on 16 vCPUs (AMD EPYC).", "r²SCAN+rVV10 single point, with a search for lower electronic states, 10 runs (64 to 69 atoms): 296 to 695 s each on 16 vCPUs (AMD EPYC, AMD EPYC 9755, Intel Xeon, Intel Xeon 6975P-C).", "r²SCAN+rVV10 relaxation of a molecule in the DFT code, with the learned potential PET-MAD choosing the steps (5 atoms): 12 s on 8 vCPUs (AMD EPYC).", "r²SCAN+rVV10 single point of a molecule in the DFT code, with a search for lower electronic states (5 atoms): 22 s on 8 vCPUs (AMD EPYC).", "r²SCAN+rVV10 search for saddles and their ends in the DFT code, with the learned potential PET-MAD choosing the steps (69 atoms): 30,908 s on 16 vCPUs (AMD EPYC).", "r²SCAN+rVV10 relaxation, with the learned potential PET-MAD choosing the steps, 6 runs (69 atoms): 614 to 1,327 s each on 16 vCPUs (AMD EPYC, AMD EPYC 9755).", "rev-vdW-DF2 single point of a molecule in the DFT code, with a search for lower electronic states (5 atoms): 15 s on 8 vCPUs (AMD EPYC).", "RPBE single point of a molecule in the DFT code, with a search for lower electronic states (5 atoms): 9 s on 8 vCPUs (AMD EPYC).", "rev-vdW-DF2 single point, with a search for lower electronic states (64 atoms): 251 s on 16 vCPUs (Intel Xeon).", "RPBE single point, with a search for lower electronic states (64 atoms): 192 s on 16 vCPUs (Intel Xeon).", "rev-vdW-DF2 single points on 3 structures in the DFT code, with a search for lower electronic states (69 atoms): 742 s on 16 vCPUs (AMD EPYC).", "RPBE single points on 3 structures in the DFT code, with a search for lower electronic states (69 atoms): 572 s on 16 vCPUs (AMD EPYC).", "r²SCAN+rVV10 force constants by finite differences in the DFT code, 4 runs (64 to 69 atoms): 502 to 2,521 s each on 16 vCPUs (AMD EPYC).", "r²SCAN+rVV10 force constants by finite differences in the DFT code (5 atoms): 70 s on 8 vCPUs (AMD EPYC)."]}